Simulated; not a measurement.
{"formula": "AgCdInSe3", "space_group": "Cm", "property": "dielectric response", "method": {"name": "r²SCAN perturbation theory for the field, and r²SCAN+rVV10 finite displacements for the vibrations, at 0 K", "program": "dft", "known_error": "In our tests against measurements, in r²SCAN, electronic permittivities were typically 5% off (81 crystals)."}, "notes": ["The remaining notes are on the crystal's structure and ground state.", "r²SCAN+rVV10 puts Cu's and Ag's filled d levels too high, so such a compound's gap is typically 0.6 to 1.1 eV too narrow, and can close."], "caution": "Some of these results are doubtful; see the notes after them.", "values": {"static_permittivity": null, "electronic_permittivity": null, "ionic_permittivity": null, "refractive_index": null, "principal_refractive_indices": null, "birefringence": null, "reflectance_below_the_gap": null, "electronic_polarisability_Å3_per_formula_unit": null, "static_permittivity_tensor": null, "electronic_permittivity_tensor": null, "born_charges_e": null, "infrared_active_frequencies_cm-1": null, "permittivity_that_each_adds": null, "other_optical_frequencies_cm-1": null, "highest_polar_longitudinal_frequency_cm-1": null}, "structure": {"cell": {"a": 14.226, "b": 4.26, "c": 6.13, "beta": 115.66}, "sites": [["Ag", "2a", 0, 0, 0], ["Cd", "2a", 0.3338, 0, 0.3316], ["In", "2a", 0.662, 0, 0.6448], ["Se", "2a", 0.1647, 0, 0.9035], ["Se", "2a", 0.498, 0, 0.2452], ["Se", "2a", 0.8305, 0, 0.5821]], "relaxed_in": "r²SCAN+rVV10", "starting_structure": "a calculated one, made by putting other elements into a structure from the Materials Project or the Crystallography Open Database and relaxing it with the learned potential PET-OMat"}, "ground_state": {"method": "r²SCAN+rVV10", "program": "dft", "energy_above_hull_meV_per_atom": 14, "magnetic_order": "none"}, "notes_on_the_results": {"notes": ["The numbers that follow are only as calculated, and are too unsure to count as results. In r²SCAN+rVV10 the least direct gap is only 0.18 eV, which is too small for us to rely on the response to a field.", "Electronic permittivity ε∞, with the ions held: 9.06 along b, and from 7.86 to 8.07 in the plane of a and c, with a mean of 8.33. Well below the gap and above the vibrations, the mean gives a refractive index of 2.886, and the birefringence is 0.207. The least direct gap is only 0.18 eV in r²SCAN, whose gaps are usually too narrow, so the electronic permittivity and the figures that follow from it may be too large. In our tests r²SCAN's ε∞ was 7% above measurement in GaAs, but 29% in Cu₂O, whose band edge has d states.", "Born charges in e, as means over directions: Ag +1.27, Cd +2.29, In +2.80 (principal values +2.51, +2.82 and +3.08), Se1 −2.23 (principal values −2.88, −2.37 and −1.45), Se2 −1.97 (principal values −2.58, −1.83 and −1.51), Se3 −2.16 (principal values −2.61, −2.22 and −1.64).", "Static permittivity, with the ions free and the cell held: 12.8 along b, and from 10.8 to 10.9 in the plane of a and c, with a mean of 11.5. Of the 3.15 that the ions add to the mean permittivity, 0.60 comes from the vibration at 154 cm⁻¹ (kinetic energy 63% Se and 30% Ag), 0.49 from that at 162 cm⁻¹ (62% Se, 22% Cd and 11% In) and 0.47 from that at 176 cm⁻¹ (65% Se and 25% Cd). The lowest vibration that adds 0.1 or more is at 112 cm⁻¹ (41% Ag, 26% Cd, 17% Se and 15% In), and adds 0.17. The polar vibrations' mean frequency, weighted by what each adds and taken over inverse squares, is 163 cm⁻¹. That leaves out those under 112 cm⁻¹, which together add only 0.08.", "Optical vibrations at Γ, without the longitudinal shift, in cm⁻¹: 21*, 46*, 49*, 57*, 112*, 116*, 150*, 154*, 162*, 176*, 179*, 183*, 183*, 211*, 225*. Those marked * are infrared-active. The lowest optical vibration's kinetic energy is 46% Ag, 31% Se and 18% Cd, and the highest one's 62% Se and 37% In. With the field that a long polar wave brings, the highest frequency in any direction is 238 cm⁻¹."]}, "run_times": {"this_property": ["r²SCAN+rVV10 finite-difference Γ-point phonons with their ground state (6 atoms, 243 k-points): 9.7 min on 16 vCPUs (Intel Xeon).", "r²SCAN DFPT permittivity and Born charges with their ground state (6 atoms, 243 k-points, 1,008-point non-uniform k-mesh for the field's response in a reduced basis): 10 min on 16 vCPUs (Intel Xeon).", "Together these used 5.2 vCPU-hours."]}}